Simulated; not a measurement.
{"formula": "SrCoRhSi2", "space_group": "I-4m2", "property": "relaxed structure and formation energy", "method": {"name": "r²SCAN", "program": "dft", "known_error": "On alloys and other crystals with few anions or none in our tests, it missed measured formation enthalpies by 0.05 eV per atom and volumes by 1.5% on average. Its competing phases and elements may have used any of our builds. Put on one zero, their energies agreed within 0.13 meV per atom in nine of ten, but about one magnetic run in fifty ended in another state."}, "notes": ["A learned potential took the relaxation's first steps, and DFT finished it. No distortion of lower symmetry was looked for, except any that an order of spins or orbitals brings, so the crystal may be unstable against one.", "The hull is built from a list of measured and predicted phases of these elements, in the same method. Most of those were relaxed by a learned potential and then loosely by DFT, which in a few left the potential's cell as it was.", "In our tests the cohesive energies of 22 transition metals missed by 0.4 eV per atom on average, and a compound carries its elements' errors in proportion.", "The states at the Fermi level are averaged over about 0.1 eV.", "Our list of phases has no other structure of this formula, so none was compared.", "r²SCAN puts the magnetic metals Cr, Fe and Co too low in energy beside many of their compounds, so one that has been made can seem unstable, most of all where that element is among its competing phases. In our tests, the formation energies of CoSb, Co₂P, Zr₂Co, HfCo₂, FeGe, FeSi and Cr₃Si lay about 0.1 to 0.2 eV per atom above measured ones, but those of Pt's alloys with Cr or Fe (CrPt₃, FePt, FePt₃ and Fe₃Pt) lay about as far below."], "values": {"formation_energy_eV_per_atom": -0.696, "energy_above_hull_meV_per_atom": 23, "cohesive_energy_eV_per_atom": 4.96, "band_gap_eV": 0.0, "states_at_fermi_level_per_eV_per_atom": 0.3, "unenhanced_sommerfeld_coefficient_mJ_per_K2_per_mol_of_atoms": 0.7, "density_g_per_cm3": 5.87, "volume_Å3_per_atom": 17.29, "magnetic_order": "none", "dimensions_of_bonding": 3, "is_polar": false, "nearest_neighbours_Å": {"Co–Si": 2.32, "Rh–Si": 2.32, "Sr–Si": 3.22}, "neighbours": {"Sr": "8 Si at 3.22 Å, 4 Co at 3.35 Å and 4 Rh at 3.35 Å [2 more Si at 3.84 Å]", "Co": "4 Si at 2.32 Å, 4 Rh at 2.84 Å and 4 Sr at 3.35 Å", "Rh": "4 Si at 2.32 Å, 4 Co at 2.84 Å and 4 Sr at 3.35 Å", "Si": "2 Co at 2.32 Å, 2 Rh at 2.32 Å, 1 Si at 3.03 Å and 4 Sr at 3.22 Å [1 more Sr at 3.84 Å]"}, "lowest_mixture_of_other_formulas": [{"formula": "SrCo2Si2", "space_group": "I4/mmm", "share_of_atoms": 0.5, "formation_energy_eV_per_atom": -0.455, "structure_is_from": "the Materials Project"}, {"formula": "SrRh2Si2", "space_group": "I4/mmm", "share_of_atoms": 0.5, "formation_energy_eV_per_atom": -0.983, "structure_is_by_analogy": true}], "energy_above_that_mixture_meV_per_atom": 23}, "structure": {"cell": {"a": 4.019, "c": 10.707}, "sites": [["Sr", "2a", 0, 0, 0], ["Co", "2c", 0, 0.5, 0.25], ["Rh", "2d", 0, 0.5, 0.75], ["Si", "4e", 0, 0, 0.3586]], "relaxed_in": "r²SCAN", "before_relaxation": {"source": "a calculated one from the Alexandria database", "space_group": "I-4m2", "cell": {"a": 4.057, "c": 10.555}, "sites": [["Sr", "2a", 0, 0, 0], ["Co", "2c", 0, 0.5, 0.25], ["Rh", "2d", 0, 0.5, 0.75], ["Si", "4e", 0, 0, 0.3627]]}}, "notes_on_the_results": {"notes": ["The formation energy is relative to fcc Sr (ferromagnetic in r²SCAN, unlike the real metal; the moments lower that metal by about 8 meV per Sr atom), ferromagnetic fcc Co (lower in r²SCAN than its usual form), fcc Rh and diamond Si.", "No lower state came from starting with parallel or opposed spins. The first, coarse run had moments, which died in the relaxation.", "Its electrons could fill whole bands, but these overlap the next by at least 1.73 eV."]}, "run_times": {"relaxation_and_ground_state": ["The learned potential PET-OMat, first guess at the structure, which DFT may not use (5 atoms): 10 s on 4 vCPUs (AMD EPYC).", "r²SCAN single point, 10 runs: from 8 s (5 atoms, 392 k-points, light settings) to 83 s (10 atoms, 200 k-points, spin-polarised, light settings) on 4 vCPUs (Intel Xeon), summing to 3.8 min.", "r²SCAN single point (10 atoms, 288 k-points, spin-polarised, light settings): 23 s on 16 vCPUs (Intel Xeon).", "r²SCAN relaxation, 2 runs (5 atoms, 512 k-points, spin-polarised, 6 steps): 43 to 82 s each on 4 vCPUs (Intel Xeon).", "r²SCAN single point with band energies (5 atoms, 512 k-points, bands at 210 k-points): 61 s on 4 vCPUs (Intel Xeon).", "Together these used 34 vCPU-minutes."]}}